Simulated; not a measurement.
{"formula": "BaRh3Ge6", "space_group": "Cmcm", "property": "relaxed structure and formation energy", "method": {"name": "r²SCAN", "program": "dft", "known_error": "On alloys and other crystals with few anions or none in our tests, it missed measured formation enthalpies by 0.05 eV per atom and volumes by 1.5% on average. Its competing phases and elements may have used any of our builds. Put on one zero, their energies agreed within 0.13 meV per atom in nine of ten, but about one magnetic run in fifty ended in another state."}, "notes": ["A learned potential took the relaxation's first steps, and DFT finished it. No distortion of lower symmetry was looked for, except any that an order of spins or orbitals brings, so the crystal may be unstable against one.", "The hull is built from a list of measured and predicted phases of these elements, in the same method. Most of those were relaxed by a learned potential and then loosely by DFT, which in a few left the potential's cell as it was.", "In our tests the cohesive energies of 22 transition metals missed by 0.4 eV per atom on average, and a compound carries its elements' errors in proportion.", "The states at the Fermi level are averaged over about 0.1 eV.", "A label such as Rh1 counts that element's sites, in the structure's order.", "The formation energy is relative to bcc Ba, fcc Rh and diamond Ge.", "Our list of phases has no other structure of this formula, so none was compared."], "values": {"formation_energy_eV_per_atom": -0.469, "energy_above_hull_meV_per_atom": 56, "cohesive_energy_eV_per_atom": 4.63, "band_gap_eV": 0.0, "states_at_fermi_level_per_eV_per_atom": 0.34, "unenhanced_sommerfeld_coefficient_mJ_per_K2_per_mol_of_atoms": 0.8, "density_g_per_cm3": 7.54, "volume_Å3_per_atom": 19.43, "magnetic_order": "none", "dimensions_of_bonding": 3, "is_polar": false, "nearest_neighbours_Å": {"Rh–Ge": 2.35, "Ba–Ge": 3.29}, "neighbours": {"Ba": "13 Ge (8 at 3.29 to 3.31 and 5 at 3.90 to 4.06 Å) and 4 Rh (2 at 3.80 and 2 at 3.91 Å)", "Rh1": "7 Ge (1 at 2.35, 4 at 2.56 and 2 at 2.57 Å) and 2 Rh at 2.87 Å", "Rh2": "7 Ge at 2.42 to 2.79 Å and 3 Rh (2 at 2.90 and 1 at 2.96 Å)", "Ge1": "6 Rh (2 at 2.44 and 4 at 2.73 Å, the nearest two 134° apart) and 2 Ge at 2.95 Å", "Ge2": "3 Rh (1 at 2.35 and 2 at 2.42 Å)", "Ge3": "3 Rh (2 at 2.47 and 1 at 2.79 Å, the nearest two 118° apart), 2 Ge at 2.83 and 2.95 Å and 2 Ba at 3.31 Å [5 more Ge at 3.18 to 3.28 Å]", "Ge4": "3 Rh (2 at 2.56 and 1 at 2.57 Å), 4 Ge (1 at 2.84, 2 at 3.17 and 1 at 3.23 Å) and 3 Ba (2 at 3.29 and 1 at 4.06 Å) [2 more Ge at 3.33 Å]"}, "lowest_mixture_of_other_formulas": [{"formula": "RhGe", "space_group": "Pnma", "share_of_atoms": 0.6, "formation_energy_eV_per_atom": -0.558, "structure_is_from": "the Materials Project"}, {"formula": "BaGe2", "space_group": "Pnma", "share_of_atoms": 0.3, "formation_energy_eV_per_atom": -0.631, "structure_is_from": "the Materials Project"}, {"formula": "Ge", "share_of_atoms": 0.1}], "energy_above_that_mixture_meV_per_atom": 56}, "structure": {"cell": {"a": 7.449, "b": 24.597, "c": 4.242}, "sites": [["Ba", "4c", 0, 0.0882, 0.25], ["Rh", "4c", 0, 0.5392, 0.25], ["Rh", "8g", 0.1987, 0.7128, 0.25], ["Ge", "4c", 0, 0.2514, 0.25], ["Ge", "4c", 0, 0.6349, 0.25], ["Ge", "8g", 0.1901, 0.8261, 0.25], ["Ge", "8g", 0.1905, 0.4522, 0.25]], "relaxed_in": "r²SCAN", "before_relaxation": {"source": "a guess, made by putting other elements into another crystal's structure, and relaxing or resizing it with learned potentials", "space_group": "Cmcm", "cell": {"a": 7.496, "b": 24.507, "c": 4.244}, "sites": [["Ba", "4c", 0, 0.0853, 0.25], ["Rh", "4c", 0, 0.5388, 0.25], ["Rh", "8g", 0.197, 0.7134, 0.25], ["Ge", "4c", 0, 0.2514, 0.25], ["Ge", "4c", 0, 0.6356, 0.25], ["Ge", "8g", 0.1854, 0.8259, 0.25], ["Ge", "8g", 0.1906, 0.4523, 0.25]]}}, "notes_on_the_results": {"notes": ["The relaxed crystal is itself among the listed phases, one built by analogy with a form of BaRh₃Pb₆.", "No lower state came from starting with parallel spins."]}, "run_times": {"relaxation_and_ground_state": ["The learned potential PET-MAD, first guess at the structure, which DFT may not use (20 atoms): 13 s on 4 vCPUs (AMD EPYC).", "r²SCAN single point, 2 runs (20 atoms): 36 s (96 k-points, light settings) and 40 s (24 k-points, spin-polarised) on 4 vCPUs (Intel Xeon).", "r²SCAN single point, 3 runs (20 atoms): from 22 s (224 k-points) to 28 s (96 k-points, spin-polarised, light settings) on 16 vCPUs (Intel Xeon), summing to 74 s.", "r²SCAN relaxation (20 atoms, 112 k-points, 6 steps): 33 s on 16 vCPUs (Intel Xeon).", "r²SCAN single point with band energies (20 atoms, 112 k-points, bands at 117 k-points): 16 s on 16 vCPUs (AMD EPYC).", "Together these used 39 vCPU-minutes."]}}